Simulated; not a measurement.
{"formula": "K2TiSi3O9", "space_group": "R3", "property": "piezoelectric response", "method": {"name": "r²SCAN, from the Berry phases and stresses of strained cells, the Born charges and the vibrations at Γ, at 0 K", "program": "dft", "known_error": "In our tests of r²SCAN on three crystals like wurtzite, d₃₃ was 2 to 20% from the measured one, and a soft crystal's coefficients, or those whose electrons' and atoms' parts largely cancel, can be much further off."}, "notes": ["The coefficients are the independent ones of one domain, in Voigt's notation, with x along a and y in the plane of a and b. e is for a held strain, and d for a free crystal. Both change sign in the inverted crystal.", "The remaining notes are on the crystal's structure and ground state.", "In a wide-gap oxide of Ti, V, Nb, Ta, Mo or W, the gap in r²SCAN is typically 0 to 15% below the measured edge of absorption, by our tests."], "caution": "Some of these results are doubtful; see the notes after them.", "values": {"largest_longitudinal_e_C_per_m2": 0.57, "largest_longitudinal_d_pC_per_N": 6.7, "largest_shear_d_pC_per_N": 11.5, "size_of_hydrostatic_d_pC_per_N": null, "largest_longitudinal_g_mV_m_per_N": 69.5, "largest_thickness_coupling_k2_percent": 3.2, "largest_shear_thickness_coupling_k2_percent": 4.6, "largest_clamped_film_e31f_C_per_m2": 0.57, "largest_harvesting_figure_GPa": 3.3, "e_C_per_m2": {"e11": -0.36, "e14": -0.03, "e15": 0.25, "e22": -0.1, "e31": 0.43, "e33": -0.47}, "d_pC_per_N": {"d11": -4.2, "d14": -2.1, "d15": 5.0, "d22": -1.7, "d31": 3.8, "d33": -6.7}, "elastic_constants_GPa": {"C11": 115, "C12": 30.4, "C13": 17.6, "C33": 90.0, "C44": 46.2, "C14": -6.3, "C15": -4.3}}, "structure": {"cell": {"a": 10.049, "c": 14.774}, "sites": [["K", "3a", 0, 0, 0], ["K", "9b", 0.0054, 0.7733, 0.5002], ["Ti", "3a", 0, 0, 0.2759], ["Ti", "3a", 0, 0, 0.758], ["Si", "9b", 0.0696, 0.3445, 0.3305], ["Si", "9b", 0.1189, 0.35, 0.8298], ["O", "9b", 0.0325, 0.3564, 0.2235], ["O", "9b", 0.045, 0.1763, 0.3516], ["O", "9b", 0.0783, 0.8943, 0.8352], ["O", "9b", 0.0885, 0.3867, 0.7255], ["O", "9b", 0.179, 0.1272, 0.1967], ["O", "9b", 0.1848, 0.092, 0.6827]], "relaxed_in": "r²SCAN", "starting_structure": "a measured one from the Crystallography Open Database"}, "ground_state": {"method": "r²SCAN", "program": "dft", "energy_above_hull_meV_per_atom": 5, "magnetic_order": "none"}, "notes_on_the_results": {"notes": ["The longitudinal e is largest in size along (x, y, z) = (0.54, 0.76, 0.36), at +0.57 C/m². Of that, −0.23 comes from the electrons with the atoms held, and +0.80 from the atoms' shifts.", "A plate's most nearly longitudinal thickness vibration has a coupling k² of up to 3.2%, with the plate's normal along (x, y, z) = (0.58, 0.73, 0.36). Along it, the static permittivity with the cell held is 9.5, and the stiffness against stretching is 115 GPa. A shear thickness vibration's k² is up to 4.6%, with the normal along (x, y, z) = (0.16, 0.51, 0.85). Its motion is along (x, y, z) = (0.15, 0.72, −0.68), with an e of 0.44 C/m² in size and a stiffness at zero field of 44.1 GPa. The static permittivity along that normal is 10.5.", "In a film that its substrate holds in the plane, the transverse coefficient e₃₁,f, which is the charge on its faces for a stretch in the plane, is up to 0.57 C/m² in size, with the film's normal along (x, y, z) = (−0.20, −0.20, 0.96). With that normal, e₃₁,f is +0.57 C/m² for a stretch along (x, y, z) = (0.77, −0.64, 0.03), against +0.27 for one across that. Of the +0.57, −0.16 comes from the electrons with the atoms held, and +0.73 from the atoms' shifts, to which the vibration at 53 cm⁻¹ (44% O, 36% K and 18% Si, by kinetic energy) gives +0.40. The harvesting figure e₃₁,f²/ε is up to 3.3 GPa, with the normal along (x, y, z) = (−0.33, 0.79, 0.52), where e₃₁,f is 0.54 C/m² in size and the film's relative permittivity is 9.7.", "In size, the largest longitudinal d is 6.7 pC/N, along c. The largest voltage coefficient g of a plate with electrodes on its faces, which is d over the free crystal's permittivity, both along its normal, is 69.5 mV m/N, along (x, y, z) = (0.58, 0.76, 0.30). The largest shear coefficient of any cut is 11.5 pC/N in size, with the field along (x, y, z) = (0.33, 0.49, 0.81), and the shear in a plane that contains the field. The hydrostatic coefficient is too unsure to count as a result, since a small error in the forces would change it by more than a quarter. For a field along the polar axis, in whichever sense gives the larger result, the least of the three principal strain coefficients is −3.8 pC/N.", "Those oversensitive figures came out as follows: the hydrostatic coefficient 0.8 pC/N.", "The remaining notes are on the crystal's structure and ground state.", "The crystal lies 5 meV per atom above another structure of this formula, a measured one (COD 9007381) in space group P6_3/m."]}, "run_times": {"this_property": ["r²SCAN DFPT Γ-point phonons, permittivity and Born charges with their ground state (30 atoms, 3×3×3 k-mesh, further k-points of its own for the field's response): 70 s on 16 vCPUs (Intel Xeon).", "r²SCAN single point with Berry-phase polarisation, 5 runs (30 atoms, 4×4×4 k-mesh): 17 to 55 s each on 16 vCPUs (Intel Xeon), summing to 2.9 min.", "Together these used 66 vCPU-minutes."]}}